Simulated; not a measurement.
{"formula": "CaSnS3", "space_group": "P2_1/c", "property": "orbital make-up of the electronic states", "method": {"name": "r²SCAN+rVV10, with Löwdin's projections of the states", "program": "our DFT code", "known_error": "In our tests on 61 crystals, our DFT code and VASP agreed within 0.05 eV on a centre and 1 point on a share nine times in ten, but another choice of orbitals often changes a share by 10 to 60% of itself, and typically moves a centre by 0.1 eV, or by 0.3 for an early metal's d and 0.7 for a metal's p."}, "notes": ["Our DFT code projects the states on free atoms' orbitals, made orthogonal by Löwdin's method, and our own script averages over energy, so counts and shares are approximate.", "A shell's centre is the mean energy of the middle 80% of its filled states, over all its element's atoms, and its marks are the means around their 10% and 90% points. Its count includes its share of the bonds, so a formally empty shell has one too.", "Energies are from the valence-band top, and states are counted down to −17 eV. A shell may have gaps between its marks, so its centre is a mean and needn't be a level. Weight in a distant band can pull a mark far out, and the centre too.", "The shares of the highest filled and the lowest empty state are means over any states that are degenerate with them. Those within 0.3 eV can differ, since a flatter band nearby can outweigh that state.", "The rest of the states lies in shells that aren't named, such as most elements' outer s, or in no orbital, as between the atoms. Most metals' empty p shells aren't projected on, so their neighbours' counts and shares take in part of that weight.", "The empty d shell of Ca is projected on for the shares, and not for the counts.", "The d shell of Ca is wide enough to take in part of the neighbours' states, so its weight in the filled states can be too high.", "These states are calculated without spin–orbit coupling, which would split Sn 5p.", "The remaining notes are on the crystal's structure and ground state.", "The gap in r²SCAN+rVV10 is typically 20 to 30% too narrow, by our tests."], "caution": "The crystal's structure or ground state is in some doubt; see the notes after the results.", "values": {"filled_shells": {"Sn 5s": {"electrons_per_atom": 1.2, "centre_eV": -8.25, "lower_mark_eV": -13.4, "upper_mark_eV": -5.2}, "Sn 5p": {"electrons_per_atom": 2.0, "centre_eV": null, "lower_mark_eV": null, "upper_mark_eV": -2.0}, "S 3p": {"electrons_per_atom": 4.9, "centre_eV": -1.96, "lower_mark_eV": -4.5, "upper_mark_eV": -0.6}}, "shares_within_0.3_eV_of_the_valence_band_top_percent": {"S 3p": 92, "Ca 3d": 3, "Sn 5p": 1, "Sn 5s": 1, "the rest": 3}, "shares_within_0.3_eV_of_the_conduction_band_bottom_percent": {"S 3p": 34, "Sn 5s": 34, "Ca 3d": 8, "Sn 5p": 3, "the rest": 22}, "shares_of_the_highest_filled_state_percent": {"S 3p": 94, "Ca 3d": 2, "Sn 5p": 1, "the rest": 3}, "shares_of_the_lowest_empty_state_percent": {"Sn 5s": 33, "S 3p": 28, "Ca 3d": 6, "Sn 5p": 3, "the rest": 29}}, "structure": {"cell": {"a": 7.243, "b": 9.998, "c": 7.241, "beta": 101.19}, "sites": [["Ca", "4e", 0.1019, 0.1062, 0.2632], ["Sn", "4e", 0.3596, 0.6926, 0.5101], ["S", "4e", 0.0933, 0.66, 0.9346], ["S", "4e", 0.2253, 0.0179, 0.937], ["S", "4e", 0.4303, 0.2189, 0.6861]], "relaxed_in": "r²SCAN+rVV10", "starting_structure": "a calculated one from the Alexandria database"}, "ground_state": {"method": "r²SCAN+rVV10", "program": "our DFT code", "energy_above_hull_meV_per_atom": 106, "magnetic_order": "none"}, "notes_on_the_results": {"notes": ["Part of Sn 5p lies far down, among the s bands, which pull its lower mark down to −12.4 eV, and can pull its centre too, which comes out at −5.68 eV, so neither is given as a value.", "The remaining notes are on the crystal's structure and ground state.", "Another structure of this formula, one from the Materials Project in space group Pnma, lies 58 meV per atom below the crystal."]}, "run_times": {"this_property": ["Our DFT code, r²SCAN+rVV10 single point with density of states, 2 runs (20 atoms, 48 k-points, 384-point k-mesh for the density of states): 60 to 94 s each on 16 vCPUs (Intel Xeon).", "Of these, the runs added for the analysis of the shells (methods run: r²SCAN+rVV10) used 16 vCPU-minutes.", "Of these, the runs added for the analysis of the band edges (methods run: r²SCAN+rVV10) used 25 vCPU-minutes.", "A calculation may also rest on runs that weren't added for it."]}}